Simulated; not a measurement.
{"formula": "KInO", "space_group": "C2/m", "property": "refractive index and optical absorption", "method": {"name": "r²SCAN+rVV10 by independent particles, moved to HSE06's gap, without excitons, local fields, phonons or spin–orbit coupling", "program": "dft", "known_error": "In our tests on 54 crystals with direct gaps over 1.2 eV, it missed the refractive index measured below the gap by 3% on average, while Abbe numbers were about a quarter too high, and absorption near the edge was often only half the measured."}, "notes": ["The onsets share the error of HSE06's gap. In our tests on 31 oxides and halides of Zn, Cd, Ga, In, Ge, Sn or Sb, HSE06's gap was nearly always narrower than the measured one, by 0.55 eV on average.", "Coordinates of k are in the reciprocal axes of the conventional cell.", "The remaining notes are on the crystal's structure and ground state.", "The gap of an oxide of Zn, Cd, In or tetravalent Sn in r²SCAN+rVV10 is often half the real one."], "caution": "Some of these results are doubtful; see the notes after them.", "structure": {"cell": {"a": 12.972, "b": 3.45, "c": 6.205, "beta": 106.19}, "sites": [["K", "4i", 0.1205, 0, 0.3435], ["In", "4i", 0.3549, 0, 0.149], ["O", "4i", 0.2508, 0, 0.7993]], "relaxed_in": "r²SCAN+rVV10", "starting_structure": "a calculated one, made by putting other elements into a structure from the Materials Project or the Crystallography Open Database and relaxing it with the learned potential PET-OMat"}, "values": {"refractive_index_at_long_wavelengths": 2.37, "electronic_permittivity": 5.61, "refractive_index_at_589_nm": 2.99, "refractive_index_at_589_nm_by_polarisation": {"nearly perpendicular to the bc plane": 2.52, "at 8° from c": 2.98, "along b": 3.4}, "birefringence_at_long_wavelengths": 0.324, "birefringence_at_589_nm": 0.885, "abbe_number": null, "onset_of_direct_absorption_at_1_per_μm_eV": 1.98, "onset_above_band_gap_eV": 1.11, "onset_of_direct_absorption_at_10_per_μm_eV": 2.37, "direct_absorption_at_589_nm_per_μm": 3.0, "efficiency_of_an_ideal_solar_cell_0.5_μm_thick_by_direct_absorption_percent": 12.4}, "ground_state": {"method": "r²SCAN+rVV10", "program": "dft", "energy_above_hull_meV_per_atom": 44, "magnetic_order": "none"}, "notes_on_the_results": {"notes": ["Every transition is moved up by 0.22 eV, which makes the least direct gap 1.43 eV, as in HSE06. The band gap in HSE06 is 0.87 eV, and without phonons nothing is absorbed between the two.", "The transition across r²SCAN+rVV10's least direct gap, at a point near k = (0, 0.47, 0), is weak: its Kane energy 2|p|²/m is 0.26 eV, as a mean over polarisations. The first transition at that point whose mean Kane energy is 1 eV or more lies 1.05 eV higher.", "Direct absorption that is under 1 per μm, but can still matter in a thick piece, begins at the least direct gap of 1.43 eV.", "Some polarisation reaches 1 per μm at 1.45 eV, and at 2.30 eV all of them do, a spread of 0.85 eV. The first polarisation lies at 6° from c and the last perpendicular to the bc plane, 85° apart. In between, the strongest absorption falls back to 1.9 per μm, at 1.92 eV.", "Up to 8 eV, the mean ε₂, smoothed by 0.1 eV, has peaks of 10 at 2.9 eV and 3.5 at 5.5 eV.", "Light of 589 nm lies above the direct gap, so the index there is the real part of a complex one, which we haven't tested and which can change fast with the wavelength. The mean index rises by 0.5881 from 656 to 486 nm, for an Abbe number of 3.4, which doesn't count, since the crystal absorbs at or near those wavelengths.", "Sunlight (AM1.5G) offers 52.1 mA/cm² above the band gap of 0.87 eV, of which a film 500 nm thick on a mirror, with no reflection at its front, absorbs 23.7 by direct transitions. With only the radiative loss of a perfect absorber with that gap, a film's efficiency would be 12.4%. With so indirect a gap a real film also absorbs with a phonon's help, as silicon does, and could be far more efficient."]}, "run_times": {"this_property": ["HSE06 single point with band energies (6 atoms, 135 k-points, bands at 6 k-points): 13 s on 16 vCPUs (AMD EPYC).", "r²SCAN+rVV10 single point with independent-particle optics (6 atoms, 240 k-points, 120-point k-mesh for the optics, 54 bands, k·p interpolation between the k-points): 37 s on 4 vCPUs (Intel Xeon).", "r²SCAN+rVV10 single point with independent-particle optics (6 atoms, 240 k-points, 1 k-point for the optics, 10 empty bands): 28 s on 4 vCPUs (Intel Xeon).", "Together these used 7.8 vCPU-minutes."]}}